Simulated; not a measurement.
{"formula": "MgZn3O4", "space_group": "Pmn2_1", "property": "vacancy", "of": {"defect": "Zn vacancy", "site": ["Zn", "4b", 0.2499, 0.3342, 0.5], "charge": 0}, "method": {"name": "r²SCAN supercell, relaxed in a fixed cell", "program": "dft", "known_error": "In 25 pure metals the vacancy's energy was 0.3 eV from the measured one on average and up to 1.1 eV off, and five vacancies other than O's in compounds with a gap were 0.2 to 1.1 eV too low; no alloy or metallic compound was checked, and of magnetic compounds only two oxides, whose O vacancies were 0.3 and 0.9 eV too high."}, "notes": ["It is in a supercell of 64 atoms that repeats every 10.0 Å.", "In the compound the chemical potential of Zn is at most its element's, and wherever it is lower, the vacancy costs less by as much.", "Only the neutral defect was calculated, though in a crystal with a gap a charged one may cost less.", "An element's sites are numbered in the order in which the structure lists them.", "The remaining notes are on the crystal's structure and ground state.", "The gap of an oxide of Zn, Cd, In or tetravalent Sn in r²SCAN is often half the real one."], "caution": "Some of these results are doubtful; see the notes after them.", "structure": {"cell": {"a": 6.486, "b": 5.617, "c": 5.187}, "sites": [["Mg", "2a", 0, 0.1659, 0], ["Zn", "2a", 0, 0.8307, 0.4997], ["Zn", "4b", 0.2499, 0.3342, 0.5], ["O", "2a", 0, 0.1657, 0.6195], ["O", "2a", 0, 0.8339, 0.1175], ["O", "4b", 0.2487, 0.3326, 0.1178]], "relaxed_in": "r²SCAN", "starting_structure": "a calculated one from the Alexandria database"}, "values": {"formation_energy_with_its_atom_put_in_its_element_eV": 6.47, "the_same_with_no_atom_moved_eV": 6.96, "element_as": "hcp Zn (space group P6_3/mmc)", "change_of_net_moment_muB": 2.0}, "ground_state": {"method": "r²SCAN", "program": "dft", "energy_above_hull_meV_per_atom": 24, "magnetic_order": "none"}, "notes_on_the_results": {"notes": ["Of the sites that DFT relaxed, the cheapest is Zn2.", "Relaxing moves the nearest atoms: 4 O by 0.21 Å outwards.", "The crystal's gap in r²SCAN is 1.95 eV, and the vacancy leaves 2.0 empty states about 0.1 eV above the valence band.", "Many real oxides, nitrides and halides trap a hole on one or two anions beside a cation's vacancy, and a functional without exact exchange tends to spread it. So such a vacancy's empty levels may lie much deeper in the gap, and nothing here shows that it is a shallow acceptor.", "A learned potential (PET-OMat) gave DFT its first guesses, and found no other low minimum by pushing the atoms around this vacancy. Eight further starting structures for DFT had a new bond between two of the vacancy's anions. Those gave no clearly lower form. Also relaxed: Zn1 from its first guess, 0.03 eV higher (its largest move is O's 0.21 Å); Zn2 from a starting structure with bonded anions, 1.18 eV higher (its largest move is O's 0.94 Å, its shortest new contact is O–O at 1.51 Å and its highest filled level lies about 0.4 eV above the valence band); Zn1 from a starting structure with bonded anions, 1.27 eV higher (its largest move is O's 0.93 Å, its shortest new contact is O–O at 1.51 Å and its highest filled level lies about 0.4 eV above the valence band); Zn2 from a starting structure with bonded anions, 1.29 eV higher; Zn2 from a starting structure with bonded anions, 1.36 eV higher; Zn1 from a starting structure with bonded anions, 1.38 eV higher; Zn1 from a starting structure with bonded anions, 1.42 eV higher; Zn2 from a starting structure with bonded anions, 1.52 eV higher; Zn1 from a starting structure with bonded anions, 1.59 eV higher."]}, "run_times": {"this_property": ["The learned potential PET-OMat, relaxations of a supercell with a vacancy (63 atoms, 2 defect positions): 31 s on 16 vCPUs (Intel Xeon).", "r²SCAN relaxation in a fixed cell, 13 runs (2×2×2 k-mesh): from 20 s (63 atoms, 5 steps) to 38 s (63 atoms, spin-polarised, 4 steps) on 16 vCPUs (AMD EPYC), summing to 5.9 min.", "r²SCAN single point, 28 runs (63 atoms, spin-polarised): from 20 s (2×2×2 k-mesh) to 74 s (3×3×3 k-mesh) on 16 vCPUs (AMD EPYC), summing to 14 min.", "r²SCAN single point, 2 runs (16 atoms): 9 s (32 k-points) and 18 s (108 k-points) on 4 vCPUs (AMD EPYC).", "Together these used 5.4 vCPU-hours.", "Its runs, timed or not, include those on the perfect crystal, but not any shared ones behind its element's energy."]}}